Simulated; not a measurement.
{"formula": "TiSnS2", "space_group": "P6_3/mmc", "property": "electric field gradients and quadrupole couplings", "method": {"name": "r²SCAN", "program": "dft", "known_error": "In our tests on 74 crystals, none a known magnet or with a U, 83 quadrupole couplings lay typically 10% from the measured ones, but small ones can be far off, and in four salts with nearly degenerate d orbitals Fe's Mössbauer splittings were mostly 1.6 to 3 times too large."}, "notes": ["The gradients are for atoms at rest. Vzz is the tensor's principal value of largest size. A coupling is the size of eQVzz/h, for the isotope's tabulated quadrupole moment Q (Stone, IAEA, INDC(NDS)-0833, 2021).", "Spin–orbit coupling is left out, which can move the gradients at and beside Sn. In our tests it moved some heavy elements' by next to nothing, and Bi's in Bi₂Se₃ by over half.", "The gradients are those of the magnetic state, whose order, uneven filling of the orbitals or slight distortion can give a site a gradient or an asymmetry that the structure's symmetry forbids. Where it makes a site's atoms differ, the largest is given. An NQR line leaves out the hyperfine field of that order, which would split it.", "The remaining notes are on the crystal's structure and ground state.", "Without a U, r²SCAN can turn an insulating sulfide or selenide with moments into a metal, as r²SCAN did GaV₄S₈ in our tests, though most such metals had no gap in HSE06 either.", "r²SCAN can give a metal moments that are too large, or that the real one lacks, and can choose the wrong order."], "caution": "Some of these results are doubtful; see the notes after them.", "values": {"sites": {"Ti": {"Vzz_1e21_V_per_m2": -3.41, "asymmetry": 0.0, "Vzz_axis": "along c", "isotope": "49Ti", "quadrupole_coupling_size_MHz": 20.4, "highest_NQR_line_MHz": 4.37}, "Sn": {"Vzz_1e21_V_per_m2": 12.1, "asymmetry": 0.0}, "S": {"Vzz_1e21_V_per_m2": 2.66, "asymmetry": 0.0, "isotope": "33S", "quadrupole_coupling_size_MHz": 4.46, "highest_NQR_line_MHz": 2.23}}}, "structure": {"cell": {"a": 3.374, "c": 17.075}, "sites": [["Ti", "2c", "1/3", "2/3", 0.25], ["Sn", "2a", 0, 0, 0], ["S", "4e", 0, 0, 0.1634]], "relaxed_in": "r²SCAN", "starting_structure": "a calculated one from the Alexandria database"}, "ground_state": {"method": "r²SCAN", "program": "dft", "energy_above_hull_meV_per_atom": 59, "magnetic_order": "ferromagnetic", "kind_of_order_is_decided_in_this_method": false}, "notes_on_the_results": {"notes": ["At Sn and S, a coarser mesh of k-points may change the gradient by up to a quarter, or by 0.04 × 10²¹ V/m² where it is small.", "The remaining notes are on the crystal's structure and ground state.", "Another structure of this formula, one from Alexandria in space group R-3m, lies 25 meV per atom below the crystal.", "The magnetic order is undecided, since the lowest states are too close to rank with confidence."]}, "run_times": {"this_property": ["r²SCAN single point with electric field gradients, 2 runs (8 atoms, spin-polarised): 16 s (1,444 k-points) and 24 s (2,880 k-points) on 16 vCPUs (Intel Xeon)."]}}